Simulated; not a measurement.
{"formula": "Be2TeSe", "space_group": "P-4m2", "property": "Seebeck coefficient against doping and temperature", "of": {"carriers": "electrons"}, "method": {"name": "Boltzmann equation at a constant relaxation time, on HSE06's bands with spin–orbit coupling, as our own script fitted them to its levels and r²SCAN's", "program": "The DFT code and BoltzTraP2 26.3.1", "known_error": "In our only tests with gaps over 1 eV in r²SCAN, on three oxides and TiCoSb, whose gaps reach 2.2 eV, it fell short of all 14 measured coefficients, typically by a third."}, "notes": ["BoltzTraP2 interpolated the bands from 174 k-points that symmetry leaves distinct, and misses further points near the edges by about 1 meV.", "Each mass is that of one parabolic band with as many electrons and the same conductivity or Seebeck coefficient.", "The values without an axis are for grains of all orientations side by side.", "While one sign of carrier conducts, the coefficient depends on how the relaxation time changes with energy, and not on its length. The second set of values has scattering in proportion to the density of states, which in doped crystals missed measurements by more, nearly always falling short, and sometimes had the wrong sign.", "Doping only moves the Fermi level in the static crystal's bands, which is crude at 10²¹ per cm³. Phonon drag and polarons are left out, and whether the crystal can be so doped or so heated isn't calculated.", "The remaining notes are on the crystal's structure and ground state.", "The gap in r²SCAN is typically 20 to 30% too narrow, by our tests.", "With spin–orbit coupling a gap in r²SCAN is usually too narrow, so it needn't be nearer the real one than the gap without."], "caution": "Some of these results are doubtful; see the notes after them.", "structure": {"cell": {"a": 3.834, "c": 5.407}, "sites": [["Be", "2g", 0, 0.5, 0.2705], ["Te", "1a", 0, 0, 0], ["Se", "1c", 0.5, 0.5, 0.5]], "relaxed_in": "r²SCAN", "starting_structure": "a calculated one from the Open Quantum Materials Database"}, "values": {"net_doping_per_cm3": [1e+18, 1e+19, 1e+20, 1e+21], "seebeck_coefficient_microvolt_per_K": {"300 K": [-360, -176, -67, null], "600 K": [-467, -275, -128, null], "900 K": [-543, -349, -182, null]}, "seebeck_coefficient_with_scattering_by_density_of_states_microvolt_per_K": {"300 K": [-307, -130, -19, null], "600 K": [-395, -204, -54, null], "900 K": [-452, -258, -92, null]}, "seebeck_coefficient_by_axis_microvolt_per_K": {"a": {"300 K": [-360, -176, -62, null], "600 K": [-463, -271, -121, null], "900 K": [-535, -341, -173, null]}, "c": {"300 K": [-359, -175, -83, null], "600 K": [-482, -292, -153, null], "900 K": [-572, -378, -210, null]}}, "conductivity_over_relaxation_time_1e18_per_ohm_m_s": {"300 K": [0.083, 0.82, 7.5, null], "600 K": [0.079, 0.78, 7.3, null], "900 K": [0.075, 0.74, 7.1, null]}, "conductivity_over_relaxation_time_by_axis_1e18_per_ohm_m_s": {"a": {"300 K": [0.1, 1.0, 9.0, null], "600 K": [0.095, 0.94, 8.6, null], "900 K": [0.088, 0.87, 8.1, null]}, "c": {"300 K": [0.046, 0.45, 4.6, null], "600 K": [0.046, 0.45, 4.9, null], "900 K": [0.048, 0.48, 5.1, null]}}, "fermi_level_above_the_conduction_band_bottom_eV": {"300 K": [-0.04, 0.03, 0.19, null], "600 K": [-0.14, -0.01, 0.17, null], "900 K": [-0.27, -0.09, 0.14, null]}, "conductivity_mass_in_electron_masses": {"300 K": [0.34, 0.35, 0.38, null], "600 K": [0.36, 0.36, 0.38, null], "900 K": [0.38, 0.38, 0.4, null]}, "seebeck_mass_in_electron_masses": {"300 K": [0.35, 0.36, 0.49, null], "600 K": [0.41, 0.42, 0.53, null], "900 K": [0.49, 0.5, 0.59, null]}, "highest_power_factor_over_relaxation_time_1e10_W_per_m_K2_s": {"300 K": 4.8, "600 K": 18, "900 K": 38}, "doping_at_that_power_factor_per_cm3": {"300 K": 6e+20, "600 K": 8e+20, "900 K": 9e+20}, "seebeck_coefficient_at_that_power_factor_microvolt_per_K": {"300 K": -35, "600 K": -59, "900 K": -85}, "with_a_coefficient_of_at_least_100_microvolt_per_K": {"highest_power_factor_over_relaxation_time_1e10_W_per_m_K2_s": {"300 K": 2.7, "600 K": 14, "900 K": 36}, "doping_at_that_power_factor_per_cm3": {"300 K": 3e+19, "600 K": 2e+20, "900 K": 6e+20}, "seebeck_coefficient_at_that_power_factor_microvolt_per_K": {"300 K": -100, "600 K": -101, "900 K": -101}}, "gap_of_these_bands_eV": 2.36}, "ground_state": {"method": "r²SCAN", "program": "dft", "energy_above_hull_meV_per_atom": 42, "magnetic_order": "none"}, "notes_on_the_results": {"notes": ["The bands are r²SCAN's, corrected by a fit to HSE06's own levels at 63 k-points. Near the edges the fit misses a point that is left out of it by about 1 meV, on average.", "The bands have a gap of 2.36 eV, against a gap of 2.04 eV in r²SCAN with spin–orbit coupling.", "Within 0.3 eV of their bottom, the conduction bands have minima at Γ (one valley) and at M (one valley, 0.17 eV higher). Valleys with a barrier of under 15 meV between them count as one.", "A null Seebeck coefficient at one doping is where the Fermi level would lie over 0.5 eV beyond the gap, which wasn't calculated.", "The highest power factor is sought among the dopings of 10¹⁷ to 10²¹ per cm³ that give the coefficient the carriers' own sign, and leave the Fermi level within 0.5 eV of the gap. At 600 and 900 K it is still rising at one of those limits. At 300, 600 and 900 K its coefficient is under 100 μV/K in size, so the carriers' own conduction of heat would leave a poor thermoelectric."]}, "run_times": {"this_property": ["r²SCAN+SOC single point with band energies, 4 runs (4 atoms, 108 k-points): from 12 s (bands at 15 k-points) to 21 s (bands at 103 k-points) on 4 vCPUs (AMD EPYC), summing to 67 s.", "Gaussian-process model of a hybrid's correction to the bands, 3 runs: 2 s each on 4 vCPUs (AMD EPYC), summing to 6 s.", "HSE06+SOC single point with band energies, 2 runs (4 atoms, 64 k-points, light settings): 27 s (bands at 28 k-points) and 28 s (bands at 20 k-points) on 16 vCPUs (AMD EPYC).", "BoltzTraP2, band interpolation and Boltzmann transport (4 atoms, 10 bands, 174 irreducible k-points): 7 s on 4 vCPUs (Intel Xeon).", "BoltzTraP2, band interpolation and search for valleys (4 atoms, 10 bands, 174 irreducible k-points): 4 s on 4 vCPUs (Intel Xeon).", "Together these used 20 vCPU-minutes."]}}